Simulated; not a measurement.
{"formula": "BaHgSe2", "space_group": "Pmc2_1", "property": "point defect", "of": {"defect": "interstitial H"}, "method": {"name": "HSE06 supercell at one k-point, with the atoms held where r²SCAN+rVV10 left them after a search in PBEsol, and corrected for its size", "program": "VASP 6.6.1, with our DFT code for the band gap and the permittivities, and pydefect 0.10.1 for the correction", "known_error": "Hydrogen's levels were 0.09 eV from measured ones on average in eight semiconductors."}, "notes": ["Charges from +1 to −1 were calculated, in a supercell of 64 atoms whose images lie 11.6 Å apart. There, at one mean-value k-point, away from Γ, VASP relaxed eleven defect structures with PBEsol, and then, with r²SCAN+rVV10, the best at each charge that the defect held. A relaxation stops, often at its first step in the second functional, once it is predicted to gain under 4 meV more in the first or 8 meV in the second, and that gain is counted. One that runs out of steps may have up to 50 meV left. The size correction (after Kumagai and Oba) uses a static permittivity of 13.6 to 16.4 by axis.", "Only its likeliest places were calculated, so a lower one may have been missed. Only the nearest neighbours are listed, so longer bonds may be left out.", "The remaining notes are on the crystal's structure and ground state.", "Without spin–orbit coupling, a narrow gap in r²SCAN+rVV10 of a compound of Sb, Te, Hg or Tl can be too wide as well as too narrow."], "structure": {"cell": {"a": 4.374, "b": 14.906, "c": 7.608}, "sites": [["Ba", "2a", 0, 0.1012, 0], ["Ba", "2a", 0, 0.3916, 0.3201], ["Hg", "2b", 0.5, 0.1433, 0.5066], ["Hg", "2b", 0.5, 0.3515, 0.8395], ["Se", "2a", 0, 0.2263, 0.621], ["Se", "2b", 0.5, 0.0164, 0.2755], ["Se", "2b", 0.5, 0.2603, 0.1116], ["Se", "2b", 0.5, 0.4701, 0.6113]], "relaxed_in": "r²SCAN+rVV10", "starting_structure": "a measured one from the Crystallography Open Database"}, "values": {"host_band_gap_eV": 1.56, "stable_charges": [1, -1], "transition_levels": [{"charges": "+1/-1", "above_valence_band_eV": 1.3, "below_conduction_band_eV": 0.27}]}, "ground_state": {"method": "r²SCAN+rVV10", "program": "our DFT code", "energy_above_hull_meV_per_atom": 0, "magnetic_order": "none"}, "notes_on_the_results": {"notes": ["VASP then ran HSE06 on two of the defect's structures and on the perfect cell, with the atoms held. Those are the states that were stable in r²SCAN or might become so, and the hybrid hasn't tested any other charge. The valence-band top is the perfect cell's highest level, moved by r²SCAN's step from its k-point to the true top, and the gap of 1.6 eV is HSE06's by our DFT code. These values leave out spin–orbit coupling, which narrows the ground state's gap by 0.08 eV.", "As the Fermi level rises through the gap, the defect's charge goes from +1 to −1. (+1/−1) lies 1.30 eV above the valence-band top and 0.27 eV below the conduction-band bottom. It takes more than one electron at once (negative U), and there the charge 0 lies 0.24 eV higher by a hydrogen-like estimate.", "Counting from the valence-band top, the study from r²SCAN+rVV10's energies, in the same gap, has (+1/−1) at 1.20 eV.", "At a charge of +1, it has 1 Se at 1.50 Å. At a charge of −1, it has 2 Hg at 2.02 to 2.05 Å and 2 Ba at 2.82 to 2.88 Å."]}, "run_times": {"this_property": ["Our DFT code, r²SCAN single point, 2 runs (16 atoms): 19 s (24 k-points) and 53 s (80 k-points) on 4 vCPUs (AMD EPYC).", "Our DFT code, r²SCAN single point with band energies (16 atoms, 24 k-points, bands at 44 k-points): 22 s on 16 vCPUs (Intel Xeon).", "Our DFT code, r²SCAN single point with band energies, 2 runs (16 atoms, 24 k-points): 22 s (bands at 7 k-points) and 26 s (bands at 8 k-points) on 4 vCPUs (AMD EPYC).", "Our DFT code, HSE06 single point with band energies (16 atoms, 30 k-points, bands at 2 k-points): 3.6 min on 32 vCPUs (Intel Xeon).", "Our DFT code, r²SCAN single point with band energies (16 atoms, 40 k-points, bands at 4 k-points): 28 s on 4 vCPUs (AMD EPYC).", "Our DFT code, r²SCAN DFPT Γ-point phonons, permittivity and Born charges with their ground state (16 atoms, 60 k-points, 180-point k-mesh for the density and further k-points of its own for the field's response): 4.5 min on 16 vCPUs (AMD EPYC).", "pydefect, finite-size charge corrections, 13 runs: 2 to 3 s each on 4 vCPUs, summing to 27 s.", "Its runs, timed or not, include those on the perfect crystal, and the semilocal search for the defect's structures."]}}